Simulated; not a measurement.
{"formula": "Ba3P4", "space_group": "Fdd2", "property": "surface energy and band edges", "of": {"face": "(0 1 0)", "termination": "BaP, with BaP2 at 1.44 Å beneath it as cut"}, "method": {"name": "r²SCAN+rVV10 on a slab, with HSE06 for the band edges that are marked so", "program": "dft", "known_error": "In our tests on ten faces, ionisation energies were on average 0.4 eV off in HSE06 and 0.8 in r²SCAN, and up to 1.1 and 1.7 too low (MgO), and seven faces' affinities 0.3 and 0.4 eV off on average, and up to 0.9 and 1.2; the surface energy is untested."}, "notes": ["The band edges are the crystal's own, and leave out the face's states in the gap.", "The cut breaks 17.4 Ba–P (3.24 to 3.46 Å) bonds per nm², for the two new faces together.", "The slab is bare and stoichiometric. A learned potential (PET-OMat) chose its cut and starting positions, from which r²SCAN+rVV10 relaxed it, with its middle held. A reconstruction may have been missed."], "caution": "The crystal's structure or ground state is in some doubt; see the notes after the results.", "structure": {"cell": {"a": 14.838, "b": 18.179, "c": 6.19}, "sites": [["Ba", "8a", 0, 0, 0], ["Ba", "16b", 0.0055, 0.1692, 0.4922], ["P", "16b", 0.0778, 0.4968, 0.0068], ["P", "16b", 0.097, 0.1729, 0.98]], "relaxed_in": "r²SCAN+rVV10", "starting_structure": "a measured one from the Crystallography Open Database", "slab": {"atoms": 42, "thickness_A": 27.3, "surface_cell": {"a": 6.19, "b": 8.04, "gamma": 112.6}}}, "values": {"surface_energy_J_per_m2": 0.64, "ionisation_energy_eV": 3.06, "electron_affinity_eV": 2.41, "ionisation_energy_hse06_eV": 3.28, "electron_affinity_hse06_eV": 2.19, "gap_at_face_eV": 0.51, "filled_surface_states_above_valence_top_eV": 0.15, "tensile_surface_stress_averaged_over_directions_N_per_m": 1.1, "outer_atoms_move_out_from_slab_middle_A": {"P": -0.04, "Ba": 0.02}}, "ground_state": {"method": "r²SCAN+rVV10", "program": "dft", "energy_above_hull_meV_per_atom": 0, "magnetic_order": "none"}, "notes_on_the_results": {"notes": ["The remaining notes are on the crystal's structure and ground state.", "At its size, the gap in r²SCAN+rVV10 is typically 20 to 40% too narrow, by our tests, and can be under half the real one."]}, "run_times": {"this_property": ["The learned potential PET-OMat, first guess at the structure, which DFT may not use (14 atoms): 8 s on 4 vCPUs (Intel Xeon).", "The learned potential PET-OMat, screening and relaxations of candidate slabs, 4 runs (at most 128 atoms): from 26 s (1 face) to 3.7 min (16 faces) on 16 vCPUs, summing to 7.2 min.", "r²SCAN+rVV10 relaxation in a fixed cell, 6 runs (cell with vacuum): from 35 s (28 atoms, 12 k-points, 6 steps) to 52 s (28 atoms, 8 k-points, 5 steps) on 16 vCPUs, summing to 4.2 min.", "r²SCAN+rVV10 single point, 10 runs: from 18 s (28 atoms, 6 k-points, cell with vacuum) to 1.7 min (84 atoms, 21 k-points, cell with vacuum) on 16 vCPUs (AMD EPYC), summing to 7.1 min.", "r²SCAN+rVV10 single point, 6 runs: from 25 s (14 atoms, 75 k-points) to 52 s (14 atoms, 90 k-points) on 4 vCPUs (AMD EPYC), summing to 3.5 min.", "r²SCAN+rVV10 single point with band energies, 3 runs (42 atoms, cell with vacuum): from 59 s (15 k-points, bands at 14 k-points) to 76 s (15 k-points, bands at 17 k-points) on 16 vCPUs (AMD EPYC), summing to 3.5 min.", "r²SCAN+rVV10 single point with band energies, 2 runs (14 atoms, bands at 1 k-point): 15 s (45 k-points) and 19 s (75 k-points) on 4 vCPUs (AMD EPYC).", "HSE06 single point with band energies (14 atoms, 45 k-points, bands at 3 k-points): 47 s on 16 vCPUs (AMD EPYC).", "HSE06 single point, 3 runs (28 atoms, 6 k-points, cell with vacuum): 3.3 to 13 min each on 16 vCPUs (AMD EPYC), summing to 20 min.", "Together these used 12 vCPU-hours.", "These runs were for 4 cuts of its faces together."]}}